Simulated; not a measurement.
{"formula": "V6CoGa", "space_group": "Pm-3", "property": "relaxed structure and formation energy", "method": {"name": "r²SCAN", "program": "dft", "known_error": "On alloys and other crystals with few anions or none in our tests, it missed measured formation enthalpies by 0.05 eV per atom and volumes by 1.5% on average. Its competing phases and elements may have used one too. Put on one zero, their energies agreed within 0.13 meV per atom in nine of ten, but about one magnetic run in fifty ended in another state."}, "notes": ["A learned potential took the relaxation's first steps, and DFT finished it. No distortion of lower symmetry was looked for, except any that an order of spins or orbitals brings, so the crystal may be unstable against one.", "The hull is built from a list of measured and predicted phases of these elements, in the same method. Most of those were relaxed by a learned potential and then loosely by DFT, which in a few left the potential's cell as it was.", "In our tests the cohesive energies of 22 transition metals missed by 0.4 eV per atom on average, and a compound carries its elements' errors in proportion.", "The states at the Fermi level are averaged over about 0.1 eV.", "The formation energy is relative to bcc V, ferromagnetic fcc Co (lower in r²SCAN than its usual form) and α-Ga.", "Our list of phases has no other structure of this formula, so none was compared.", "r²SCAN puts the magnetic metals Cr, Fe and Co too low in energy beside many of their compounds, so one that has been made can seem unstable, most of all where that element is among its competing phases. In our tests, the formation energies of CoSb, Co₂P, Zr₂Co, HfCo₂, FeGe, FeSi and Cr₃Si lay about 0.1 to 0.2 eV per atom above measured ones, but those of Pt's alloys with Cr or Fe (CrPt₃, FePt, FePt₃ and Fe₃Pt) lay about as far below."], "structure": {"cell": {"a": 4.681}, "sites": [["V", "6f", 0.2428, 0, 0.5], ["Co", "1a", 0, 0, 0], ["Ga", "1b", 0.5, 0.5, 0.5]], "relaxed_in": "r²SCAN", "before_relaxation": {"source": "a calculated one from the Open Quantum Materials Database", "space_group": "Pm-3", "cell": {"a": 4.689}, "sites": [["V", "6f", 0.2409, 0, 0.5], ["Co", "1a", 0, 0, 0], ["Ga", "1b", 0.5, 0.5, 0.5]]}}, "values": {"formation_energy_eV_per_atom": -0.182, "energy_above_hull_meV_per_atom": 37, "cohesive_energy_eV_per_atom": 4.63, "band_gap_eV": 0.0, "states_at_fermi_level_per_eV_per_atom": 1.19, "unenhanced_sommerfeld_coefficient_mJ_per_K2_per_mol_of_atoms": 2.8, "density_g_per_cm3": 7.03, "volume_Å3_per_atom": 12.82, "magnetic_order": "none", "dimensions_of_bonding": 3, "is_polar": false, "nearest_neighbours_Å": {"V–V": 2.27, "V–Co": 2.6, "V–Ga": 2.63}, "neighbours": {"V": "10 V (1 at 2.27, 1 at 2.41 and 8 at 2.87 Å), 2 Co at 2.60 Å and 2 Ga at 2.63 Å", "Co": "12 V at 2.60 Å [distorted icosahedron]", "Ga": "12 V at 2.63 Å [icosahedron]"}, "lowest_mixture_of_other_formulas": [{"formula": "V3Co", "space_group": "Pm-3n", "share_of_atoms": 0.5, "formation_energy_eV_per_atom": -0.16, "structure_is_from": "the Materials Project"}, {"formula": "V3Ga", "space_group": "Fm-3m", "share_of_atoms": 0.5, "formation_energy_eV_per_atom": -0.278, "structure_is_from": "our own calculations"}], "energy_above_that_mixture_meV_per_atom": 37}, "notes_on_the_results": {"notes": ["The relaxed crystal is itself among the listed phases, one from OQMD.", "No lower state came from starting with parallel or opposed spins. The first, coarse run had moments, which died in the relaxation."]}, "run_times": {"relaxation_and_ground_state": ["The learned potential PET-OMat, first guess at the structure, which DFT may not use (8 atoms): 11 s on 4 vCPUs (Intel Xeon).", "r²SCAN single point, 14 runs: from 4 s (8 atoms, 432 k-points, light settings) to 94 s (16 atoms, 6×6×6 k-mesh, spin-polarised, light settings) on 4 vCPUs, summing to 7.6 min.", "r²SCAN relaxation, 2 runs (8 atoms, 432 k-points, spin-polarised): 19 s (5 steps) and 21 s (6 steps) on 4 vCPUs (AMD EPYC).", "r²SCAN single point with band energies (8 atoms, 432 k-points, bands at 121 k-points): 3 s on one H100 GPU.", "Together these used 34 vCPU-minutes and 3 s of an H100."]}}